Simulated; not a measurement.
{"formula": "C10H6OS2", "space_group": "P2_12_12_1", "property": "electric field gradients and quadrupole couplings", "method": {"name": "r²SCAN+rVV10", "program": "dft", "known_error": "In our tests on 74 crystals, 83 quadrupole couplings of various elements lay typically 10% from the measured ones, and within 25% four times in five, though small ones can be far off."}, "notes": ["The gradients are for atoms at rest. Vzz is the tensor's principal value of largest size. A coupling is the size of eQVzz/h, for the isotope's tabulated quadrupole moment Q (Stone, IAEA, INDC(NDS)-0833, 2021). A site's number counts its element's sites in the structure's order.", "Our tests had no ²H. Where water or a CH₃, NH₃ or NH₄ group turns, a measured coupling is an average, and can be far smaller.", "The remaining notes are on the crystal's structure and ground state.", "In a crystal of molecules, the gap in r²SCAN+rVV10 was typically 35 to 45% narrower than by G₀W₀ in our tests."], "caution": "Some of these results are doubtful; see the notes after them.", "structure": {"cell": {"a": 5.674, "b": 9.324, "c": 16.61}, "sites": [["C", "4a", -0.0016, 0.082, 0.4238], ["C", "4a", 0.0527, 0.2295, 0.8832], ["C", "4a", 0.0615, 0.4663, 0.0254], ["C", "4a", 0.06, 0.651, 0.679], ["C", "4a", 0.0801, 0.349, 0.2512], ["C", "4a", 0.1046, 0.9422, 0.5338], ["C", "4a", 0.1084, 0.8321, 0.5935], ["C", "4a", 0.2017, 0.4599, 0.2862], ["C", "4a", 0.2071, 0.1463, 0.4449], ["C", "4a", 0.2197, 0.2885, 0.1902], ["H", "4a", 0.095, 0.8157, 0.2313], ["H", "4a", 0.1086, 0.6166, 0.1265], ["H", "4a", 0.1439, 0.5287, 0.3345], ["H", "4a", 0.2197, 0.4026, 0.0316], ["H", "4a", 0.2262, 0.2143, 0.9084], ["H", "4a", 0.2061, 0.7634, 0.9169], ["O", "4a", 0.186, 0.1788, 0.1378], ["S", "4a", 0.0219, 0.5114, 0.7449], ["S", "4a", 0.1688, 0.9345, 0.0272]], "relaxed_in": "r²SCAN+rVV10", "starting_structure": "a measured one from the Crystallography Open Database"}, "values": {"sites": {"C1": {"Vzz_1e21_V_per_m2": 2.24, "asymmetry": 0.12}, "C2": {"Vzz_1e21_V_per_m2": -1.13, "asymmetry": 0.95}, "C3": {"Vzz_1e21_V_per_m2": 1.9, "asymmetry": 0.3}, "C4": {"Vzz_1e21_V_per_m2": -1.62, "asymmetry": 0.45}, "C5": {"Vzz_1e21_V_per_m2": 1.53, "asymmetry": 0.47}, "C6": {"Vzz_1e21_V_per_m2": -1.8, "asymmetry": 0.54}, "C7": {"Vzz_1e21_V_per_m2": 3.3, "asymmetry": 0.72}, "C8": {"Vzz_1e21_V_per_m2": -2.28, "asymmetry": 0.37}, "C9": {"Vzz_1e21_V_per_m2": -2.27, "asymmetry": 0.26}, "C10": {"Vzz_1e21_V_per_m2": 2.98, "asymmetry": 0.88}, "H1": {"Vzz_1e21_V_per_m2": 2.94, "asymmetry": 0.06, "isotope": "2H", "quadrupole_coupling_size_MHz": 0.203, "highest_NQR_line_MHz": 0.155}, "H2": {"Vzz_1e21_V_per_m2": 2.93, "asymmetry": 0.06, "isotope": "2H", "quadrupole_coupling_size_MHz": 0.203, "highest_NQR_line_MHz": 0.155}, "H3": {"Vzz_1e21_V_per_m2": 2.97, "asymmetry": 0.09, "isotope": "2H", "quadrupole_coupling_size_MHz": 0.205, "highest_NQR_line_MHz": 0.158}, "H4": {"Vzz_1e21_V_per_m2": 2.9, "asymmetry": 0.06, "isotope": "2H", "quadrupole_coupling_size_MHz": 0.2, "highest_NQR_line_MHz": 0.154}, "H5": {"Vzz_1e21_V_per_m2": 2.93, "asymmetry": 0.07, "isotope": "2H", "quadrupole_coupling_size_MHz": 0.203, "highest_NQR_line_MHz": 0.156}, "H6": {"Vzz_1e21_V_per_m2": 2.94, "asymmetry": 0.08, "isotope": "2H", "quadrupole_coupling_size_MHz": 0.203, "highest_NQR_line_MHz": 0.156}, "O": {"Vzz_1e21_V_per_m2": 14.6, "asymmetry": 0.41, "Vzz_axis": "at 38° to its shortest bond (to C)", "isotope": "17O", "quadrupole_coupling_size_MHz": 9.02, "highest_NQR_line_MHz": 2.62}, "S1": {"Vzz_1e21_V_per_m2": 17.9, "asymmetry": 0.69, "isotope": "33S", "quadrupole_coupling_size_MHz": 30.1, "highest_NQR_line_MHz": 16.2}, "S2": {"Vzz_1e21_V_per_m2": 16.6, "asymmetry": 0.51, "isotope": "33S", "quadrupole_coupling_size_MHz": 27.8, "highest_NQR_line_MHz": 14.5}}}, "ground_state": {"method": "r²SCAN+rVV10", "program": "dft", "energy_above_hull_meV_per_atom": 268, "magnetic_order": "none"}, "notes_on_the_results": {"notes": ["By Löwdin's projections, O's p orbital along the axis of Vzz holds 1.28 electrons, and the two across it 1.68 each on average. These counts move charge from anions to cations, so they compare only between sites with like neighbours, and to about 0.03 electron. In our tests such counts followed large changes of a gradient, but not always those of about 10%.", "Where the asymmetry is near 1, Vzz's sign and axis say little."]}, "run_times": {"this_property": ["r²SCAN+rVV10 single point with electric field gradients (76 atoms, 48 k-points): 27 s on 16 vCPUs (AMD EPYC).", "r²SCAN+rVV10 single point (76 atoms, 48 k-points): 69 s on 16 vCPUs (Intel Xeon).", "Together these used 26 vCPU-minutes."]}}